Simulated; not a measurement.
{"step": "HCOOH* → CHOH* + O*", "face": "Mo(321)", "about": "Part of a network of reactions for the thermal atomic layer deposition of Mo on itself. The slab was cut from the crystal at rev-vdW-DF2's lattice (a = 3.149 Å), and is 8.2 Å thick, with its lowest 45% of atoms held. It has narrow (110) terraces, between close-packed steps. In rev-vdW-DF2's tests of this slab with Cl, CO and an adatom, a finer k-mesh than the energies' moved an energy of adsorption by up to 0.02 eV (0.9%), a wider cell (where the site was the same) by 0.010 eV (0.5%), and more held layers by 0.007 eV (0.4%), where the percentages are of those energies' mean size.", "method": "Plane-wave PAW DFT in our DFT code. rev-vdW-DF2 made the structures and vibrations, from starts that learned potentials proposed, and r²SCAN+rVV10, optB88-vdW and RPBE are single points on those structures. optB88-vdW is close kin to rev-vdW-DF2, so their agreement shows little, and RPBE has no dispersion, so it binds large fragments too weakly. A star marks what is adsorbed. Each fragment is alone in its cell on a clean face, where a film that grows is crowded and rough. Energies are electronic, with no zero-point energy unless they say so. The slab is Mo66, with its lowest 30 atoms held, in a cell of 1.11 nm² by 22.5 Å, with a dipole correction. Its k-mesh is 2×2 shifted for structures and 3×3 for energies, which are extrapolated from a Gaussian smearing of 0.2 eV. Each energy had a search for lower electronic states. rev-vdW-DF2's also tested for a magnet, and the other methods have spin only where it found one. Wavenumbers are with the slab held still, so by the reduced mass the stretch of a bond to one of its atoms is too low, by up to about half where that atom is much the lighter. Reactants and products are each at their lowest found, and apart, from runs that aren't among those timed here. Free molecules and solids were relaxed in rev-vdW-DF2 too, in cells and meshes of their own, and each method has one cutoff for them and the slab. Atoms count as bonded within 1.22 times the sum of their covalent radii plus 0.1 Å, and hollows of different stacking aren't told apart.", "search": "The learned potential PET-MAD began 18 scans and 40 guesses with the bonds half made, and refined the lowest, which it also tried at 24 other places. Another learned potential climbed from 32 copies of the lowest tops. DFT tried 4 of the lowest paths, and a lower one may exist. Moves between sites and conformers are taken to be faster than the step. One calculator jumped between all these structures, which is the likely cause of any warning on its trajectory's energy.", "known_errors": ["Against 15 barriers of small molecules on Ru, Rh, Ir and NiAl, derived from measurements (three are those of functionals that match molecular beams, one of them RPBE), the mean absolute error was 0.41 eV (46% of the mean size) in rev-vdW-DF2, 0.50 (55%) in r²SCAN+rVV10, 0.35 (39%) in optB88-vdW and 0.16 (18%) in RPBE. On average rev-vdW-DF2 put the 7 from the gas 0.56 eV (77%) too low, the 5 splittings on the surface 0.29 eV (31%) too low and the 3 recombinations 0.28 eV (22%) too high. In rev-vdW-DF2, 29 differences between them of over 0.2 eV (0.87 on average) were 58% off, and 86% had the right sign. So rev-vdW-DF2 missed our pass mark (0.2 eV and 25%, with differences under 50% off and 85% right in sign). RPBE met it. Trends between faces are barely tested. No measured case had a halogen, a precursor or a large ligand, or was on Mo or a silicide.", "A random 162 steps were searched again on PET-MAD alone, about three times as hard and from another seed. In rev-vdW-DF2 its top was over 0.1 eV lower (about 14% of a typical barrier) in 24, and that much higher in 11. Only 10 of the lower ones were converged saddles that lead to the products, and those were at most 0.5 eV lower.", "As a test of the program alone, VASP made r²SCAN+rVV10 single points on the same structures for 1099 steps of smaller fragments without spin. Its barriers differed from our DFT code's by a mean 0.004 eV (0.6% of their mean size), and by at most 0.03."], "outcome": "The top is a saddle that was converged on DFT's forces, with a negative curvature along its mode. DFT relaxations from its two sides gave the structures before and after it. Those could stop at 0.05 eV/Å, so either may be a shelf and no true minimum.", "top_above_the_reactants_eV": {"rev-vdW-DF2": 0.4, "r²SCAN+rVV10": 0.44, "optB88-vdW": 0.39, "RPBE": 0.89, "range": "0.50 eV, 94% of their mean size (0.05 eV without RPBE)"}, "top_above_the_free_molecule_eV": {"rev-vdW-DF2": -1.36, "r²SCAN+rVV10": -1.6, "optB88-vdW": -1.37, "RPBE": -0.18, "range": "1.42 eV, 126% of their mean size (0.24 eV without RPBE)", "signs": "agree"}, "reaction_energy_eV": {"rev-vdW-DF2": -1.11, "r²SCAN+rVV10": -1.12, "optB88-vdW": -1.1, "RPBE": -0.76, "range": "0.36 eV, 35% of their mean size (0.02 eV without RPBE)", "signs": "agree"}, "rates": {"about": "By transition-state theory, at kT/h over the highest in free energy of the top and the two sides, with no tunnelling, diffusion or count of equivalent paths. Where two fragments meet, a constant is per site, and is to be multiplied by both coverages. The adsorbate's atoms vibrate harmonically on a rigid slab, with imaginary modes and those under 50 cm⁻¹ raised to that, which understates the entropy of what is loosely bound.", "°C": [200, 300, 400], "forward": {"rev-vdW-DF2_zero_point_change_to_the_top_eV": -0.07, "rev-vdW-DF2_prefactor_over_the_top_at_300_°C_per_s": "2.9e+12", "log10_rate_constant_per_s": {"rev-vdW-DF2": [8.9, 9.5, 10.0], "r²SCAN+rVV10": [8.4, 9.1, 9.7], "optB88-vdW": [8.9, 9.6, 10.0], "RPBE": [3.6, 5.2, 6.3], "range": [5.3, 4.4, 3.7], "range_without_RPBE": [0.5, 0.5, 0.3]}}, "backward": {"rev-vdW-DF2_zero_point_change_to_the_top_eV": 0.01, "rev-vdW-DF2_prefactor_over_the_top_at_300_°C_per_s": "7.5e+12", "log10_rate_constant_per_s": {"rev-vdW-DF2": [-3.3, -0.5, 1.5], "r²SCAN+rVV10": [-3.9, -1.0, 1.1], "optB88-vdW": [-3.1, -0.3, 1.7], "RPBE": [-4.8, -1.7, 0.5], "range": [1.7, 1.4, 1.2], "range_without_RPBE": [0.8, 0.7, 0.6]}}, "from_the_gas": {"about": "Of an ideal gas that is trapped at every collision, and then either leaves or takes this step, on 15 sites a nm².", "collisions_per_site_and_s_at_10_Pa": [12000.0, 11000.0, 10000.0], "log10_chance_per_collision": {"rev-vdW-DF2": [0.0, 0.0, 0.0], "r²SCAN+rVV10": [0.0, 0.0, 0.0], "optB88-vdW": [0.0, 0.0, 0.0], "RPBE": [-2.7, -3.0, -3.1], "range": [2.7, 3.0, 3.1], "range_without_RPBE": [0.0, 0.0, 0.0]}}}, "in_rev-vdW-DF2": {"apart": {"HCOOH*": "O to 1 Mo (×2); C to 2 Mo", "CHOH*": "C to 3 Mo; O to 1 Mo", "O*": "O to 3 Mo"}, "along_the_path": {"before": {"eV_against_the_top_on_the_structures_mesh": -0.24, "parting_O1–C2_Å": 1.42, "bonded": "O to 3 Mo; C to 2 Mo; O to 1 Mo"}, "top": {"eV_against_the_top_on_the_structures_mesh": 0.0, "parting_O1–C2_Å": 1.8, "bonded": "O to 3 Mo; C to 2 Mo; O to 1 Mo"}, "after": {"eV_against_the_top_on_the_structures_mesh": -1.27, "parting_O1–C2_Å": 3.01, "bonded": "O to 2 Mo; C to 2 Mo; O to 1 Mo"}}, "at_the_top": {"bonds_to_the_slab_Å": {"O1–Mo(s)": [2.07, 2.13, 2.22], "C2–Mo(s)": [2.2, 2.6], "O4–Mo(s)": [2.29]}, "own_bonds_Å": {"C2–H3": 1.1, "C2–O4": 1.41, "O4–H5": 0.99}, "bader_charge_e": -1.23, "bader_charges_e": {"O1": -1.04, "C2": 0.3, "H3": 0.06, "O4": -1.11, "H5": 0.56}, "work_function_eV": {"clean": 4.45, "with_it": 4.14}, "d_band_centre_of_the_bonded_atoms_when_clean_eV": -0.19, "largest_move_of_a_slab_atom_Å": 0.16, "wavenumbers_cm-1": "484i 135 226 288 292 320 388 437 520 949 1006 1122 1226 2944 3397", "structure_Å": "O1 0.00 0.00 0.68; C2 0.93 1.52 0.93; H3 0.30 1.79 1.79; O4 2.17 0.98 1.34; H5 2.05 0.09 1.77; Mo(s) 0.23 0.67 -1.43; Mo(s) -1.96 -0.12 0.02; Mo(s) 0.29 -2.00 0.00; Mo(s) 1.16 3.03 -0.66; Mo(s) 3.19 1.13 -0.70"}}, "notes": ["No barrier was sought between the gas and its adsorbed state."], "run_times": ["a search for a fragment's poses with the learned potential PET-MAD (71 atoms): 361 s on 16 vCPUs (Intel Xeon).", "a search for a step's saddles with the learned potential PET-MAD (71 atoms): 715 s on 16 vCPUs (Intel Xeon).", "rev-vdW-DF2 search for a saddle and its ends in our DFT code, with the learned potential PET-MAD choosing the steps, 2 runs (71 atoms): 582 to 3,203 s each on 16 vCPUs (AMD EPYC, Intel Xeon).", "rev-vdW-DF2 relaxation of a slab in our DFT code (66 atoms): 29 s on 16 vCPUs (AMD EPYC).", "rev-vdW-DF2 single point on a slab in our DFT code, with a search for lower electronic states, 3 runs (66 to 71 atoms): 15 to 291 s each on 16 vCPUs (AMD EPYC).", "r²SCAN+rVV10 single point on a slab in our DFT code, with a search for lower electronic states, 2 runs (66 to 71 atoms): 109 to 449 s each on 16 vCPUs (AMD EPYC, Intel Xeon).", "optB88-vdW single point on a slab in our DFT code, with a search for lower electronic states, 2 runs (66 to 71 atoms): 31 to 81 s each on 16 vCPUs (AMD EPYC).", "RPBE single point on a slab in our DFT code, with a search for lower electronic states, 2 runs (66 to 71 atoms): 29 to 60 s each on 16 vCPUs (AMD EPYC).", "searches for saddles and their ends with a learned potential, and not DFT (71 atoms): 17 s on one shared H100.", "rev-vdW-DF2 force constants of an adsorbate by finite differences in our DFT code (71 atoms): 409 s on 16 vCPUs (AMD EPYC)."]}